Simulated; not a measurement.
{"formula": "GeO2", "space_group": "Pbcn", "property": "point defect", "of": {"defect": "N on O's site"}, "method": {"name": "HSE06 supercell at one k-point, with the atoms held where r²SCAN left them after a search in PBEsol, and corrected for its size", "program": "VASP 6.6.1, with our DFT code for the band gap and the permittivities, and pydefect 0.10.1 for the correction", "known_error": "Only two deep acceptors' levels were checked, which were 0.06 and 0.13 eV deeper than measured."}, "notes": ["Charges from +3 to −1 were calculated, in a supercell of 96 atoms whose images lie 10.1 Å apart. There, at one mean-value k-point, away from Γ, VASP relaxed twelve defect structures with PBEsol, and then, with r²SCAN, the best at each charge that the defect held. A relaxation stops, often at its first step in the second functional, once it is predicted to gain under 4 meV more in the first or 8 meV in the second, and that gain is counted. One that runs out of steps may have up to 50 meV left. The size correction (after Kumagai and Oba) uses a static permittivity of 12.0 to 13.7 by axis.", "Only the nearest neighbours are listed, so longer bonds may be left out.", "The remaining notes are on the crystal's structure and ground state.", "The gap in r²SCAN is typically 20 to 30% too narrow, by our tests."], "caution": "Some of these results are doubtful; see the notes after them.", "structure": {"cell": {"a": 4.31, "b": 5.326, "c": 4.771}, "sites": [["Ge", "4c", 0, 0.1578, 0.25], ["O", "8d", 0.2319, 0.1133, 0.5794]], "relaxed_in": "r²SCAN", "starting_structure": "a calculated one from the Materials Project"}, "values": {"host_band_gap_eV": 3.98, "stable_charges": [3, 2, 1, 0, -1], "transition_levels": [{"charges": "+3/+2", "above_valence_band_eV": 0.07, "below_conduction_band_eV": 3.91}, {"charges": "+2/+1", "above_valence_band_eV": 0.98, "below_conduction_band_eV": 3.0}, {"charges": "+1/0", "above_valence_band_eV": 1.19, "below_conduction_band_eV": 2.79}, {"charges": "0/-1", "above_valence_band_eV": 2.73, "below_conduction_band_eV": 1.24}]}, "ground_state": {"method": "r²SCAN", "program": "our DFT code", "energy_above_hull_meV_per_atom": 36, "magnetic_order": "none"}, "notes_on_the_results": {"notes": ["VASP then ran HSE06 on five of the defect's structures and on the perfect cell, with the atoms held. Those are the states that were stable in r²SCAN or might become so, and the hybrid hasn't tested any other charge. The valence-band top is the perfect cell's highest level, moved by r²SCAN's step from its k-point to the true top, and the gap of 4.0 eV is HSE06's by our DFT code.", "As the Fermi level rises through the gap, the defect's charge goes from +3 to +2, then +1, then 0, then −1. (+3/+2) lies 0.07 eV above the valence-band top and 3.91 eV below the conduction-band bottom. (+2/+1) lies 0.98 eV above the valence-band top and 3.00 eV below the conduction-band bottom. (+1/0) lies 1.19 eV above the valence-band top and 2.79 eV below the conduction-band bottom. (0/−1) lies 2.73 eV above the valence-band top and 1.24 eV below the conduction-band bottom.", "Counting from the valence-band top, the study from r²SCAN's energies, in the same gap, has (+3/+2) at 0.25 eV; (+2/+1) at 1.02 eV; (+1/0) at 1.05 eV; (0/−1) at 2.88 eV.", "At a charge of −1, it has 3 Ge at 1.81 to 1.85 Å, where O had 3 Ge at 1.87 to 1.94 Å. At a charge of 0, with one unpaired electron and 77% of the atoms' spin on one N, it has 3 Ge at 1.90 to 1.94 Å, where O had 3 Ge at 1.87 to 1.94 Å. At a charge of +1, it has 1 O at 1.54 Å and 3 Ge at 1.95 to 2.07 Å, where O had 3 Ge at 1.87 to 1.94 Å, and lies 0.5 Å off the site, and one O atom has moved 0.7 Å towards the defect's site. At a charge of +2, with one unpaired electron and 57% of the atoms' spin on one N, it has 1 O at 1.38 Å and 1 Ge at 1.97 Å, where O had 3 Ge at 1.87 to 1.94 Å (of which 2 Ge are now 2.25 to 2.29 Å away), and lies 0.6 Å off the site, and one O atom has moved 0.8 Å towards the defect's site. At a charge of +3, it has 1 O at 1.28 Å and 1 Ge at 1.99 Å, where O had 3 Ge at 1.87 to 1.94 Å (of which 2 Ge are now 2.39 Å away), and lies 0.7 Å off the site, and one O atom has moved 0.8 Å towards the defect's site.", "At a charge of +3, HSE06 leaves a force of 2.9 eV/Å, net of any in the perfect cell, on an atom, so that state might gain up to some tenths of an eV by relaxing.", "That near the valence-band top, and at so high a charge, (+3/+2) may not lie in the gap at all, given the error of the correction for the cell's size.", "The charge +1 is stable by only 0.10 eV, which is within this method's error, so it may not be stable at all. In the study in r²SCAN, the last hole at a charge of +3 is bound hardly more deeply, if at all, than one that traps itself in the perfect crystal, which gains 0.62 eV with its self-interaction avoided. So it may belong or pass to the host, and that charge may not be stable. HSE06 often makes so wide a gap too narrow, by a few tenths of an eV or, in the widest, by over 2 eV, so levels may lie further from one edge or both than is given, and one just inside the true gap may be missed.", "The remaining notes are on the crystal's structure and ground state.", "The crystal lies 36 meV per atom above another structure of this formula, one from the Materials Project in space group P4_2/mnm."]}, "run_times": {"this_property": ["Our DFT code, r²SCAN single point (12 atoms, 96 k-points): 5 s on 4 vCPUs (AMD EPYC).", "Our DFT code, HSE06 single point (12 atoms, 108 k-points): 21 s on 16 vCPUs (AMD EPYC).", "Our DFT code, r²SCAN single point with band energies (12 atoms, 216 k-points, bands at 4 k-points): 8 s on 4 vCPUs (AMD EPYC).", "Our DFT code, r²SCAN DFPT Γ-point phonons, permittivity and Born charges with their ground state (12 atoms, 150 k-points, further k-points of its own for the field's response): 25 s on 16 vCPUs (AMD EPYC).", "pydefect, finite-size charge corrections, 17 runs: 2 to 3 s each on 4 vCPUs (AMD EPYC), summing to 42 s.", "Its runs, timed or not, include those on the perfect crystal, and the semilocal search for the defect's structures."]}}